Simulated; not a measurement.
{"formula": "Mg2Ni2PtZn5", "space_group": "P4/mbm", "property": "relaxed structure and formation energy", "method": {"name": "r²SCAN", "program": "dft", "known_error": "On alloys and other crystals with few anions or none in our tests, it missed measured formation enthalpies by 0.05 eV per atom and volumes by 1.5% on average. Its competing phases and elements may have used any of our builds. Put on one zero, their energies agreed within 0.13 meV per atom in nine of ten, but about one magnetic run in fifty ended in another state."}, "notes": ["A learned potential took the relaxation's first steps, and DFT finished it. No distortion of lower symmetry was looked for, except any that an order of spins or orbitals brings, so the crystal may be unstable against one.", "The values with spin–orbit coupling rest on a further run, with no atom moved. All the others leave it out.", "The hull is built from a list of measured and predicted phases of these elements, in the same method. Most of those were relaxed by a learned potential and then loosely by DFT, which in a few left the potential's cell as it was.", "In our tests the cohesive energies of 22 transition metals missed by 0.4 eV per atom on average, and a compound carries its elements' errors in proportion.", "The states at the Fermi level are averaged over about 0.1 eV.", "A label such as Zn1 counts that element's sites, in the structure's order.", "The formation energy is relative to hcp Mg, ferromagnetic fcc Ni, fcc Pt and hcp Zn.", "Our list of phases has no other structure of this formula, so none was compared."], "structure": {"cell": {"a": 8.648, "c": 3.814}, "sites": [["Mg", "4g", 0.1765, 0.6765, 0], ["Ni", "4g", 0.3833, 0.8833, 0], ["Pt", "2a", 0, 0, 0], ["Zn", "2c", 0, 0.5, 0.5], ["Zn", "8j", 0.0702, 0.204, 0.5]], "relaxed_in": "r²SCAN", "before_relaxation": {"source": "a calculated one from the Alexandria database", "space_group": "P4/mbm", "cell": {"a": 8.793, "c": 3.841}, "sites": [["Mg", "4g", 0.1756, 0.6756, 0], ["Ni", "4g", 0.3817, 0.8817, 0], ["Pt", "2a", 0, 0, 0], ["Zn", "2c", 0, 0.5, 0.5], ["Zn", "8j", 0.0704, 0.203, 0.5]]}}, "values": {"formation_energy_eV_per_atom": -0.306, "energy_above_hull_meV_per_atom": 87, "cohesive_energy_eV_per_atom": 2.88, "band_gap_eV": 0.0, "states_at_fermi_level_per_eV_per_atom": 0.29, "unenhanced_sommerfeld_coefficient_mJ_per_K2_per_mol_of_atoms": 0.69, "density_g_per_cm3": 8.01, "volume_Å3_per_atom": 14.26, "magnetic_order": "none", "formation_energy_with_spin_orbit_eV_per_atom": -0.299, "band_gap_with_spin_orbit_eV": 0.0, "states_at_fermi_level_with_spin_orbit_per_eV_per_atom": 0.3, "dimensions_of_bonding": 3, "is_polar": false, "nearest_neighbours_Å": {"Ni–Zn": 2.38, "Mg–Ni": 2.53, "Pt–Zn": 2.67}, "neighbours": {"Mg": "3 Ni (1 at 2.53 and 2 at 2.59 Å), 10 Zn (2 at 2.88, 4 at 2.91 and 4 at 3.04 Å) and 2 Pt at 3.19 Å", "Ni": "6 Zn (2 at 2.38 and 4 at 2.49 Å), 3 Mg (1 at 2.53 and 2 at 2.59 Å) and 1 Ni at 2.85 Å", "Pt": "8 Zn at 2.67 Å and 4 Mg at 3.19 Å", "Zn1": "4 Ni at 2.38 Å, 4 Zn at 2.63 Å and 4 Mg at 2.88 Å", "Zn2": "2 Ni at 2.49 Å, 4 Zn (1 at 2.63, 2 at 2.64 and 1 at 2.76 Å), 2 Pt at 2.67 Å and 4 Mg (2 at 2.91 and 2 at 3.04 Å)"}, "shortest_distances_of_other_pairs_Å": {"Ni–Pt": 3.47, "Mg–Mg": 3.81, "Pt–Pt": 3.81}, "lowest_mixture_of_other_formulas": [{"formula": "Mg2PtZn3", "space_group": "R-3m", "share_of_atoms": 0.6, "formation_energy_eV_per_atom": -0.485, "structure_is_from": "Alexandria"}, {"formula": "NiZn", "space_group": "P4/mmm", "share_of_atoms": 0.4, "formation_energy_eV_per_atom": -0.254, "structure_is_from": "the Materials Project"}], "energy_above_that_mixture_meV_per_atom": 87}, "notes_on_the_results": {"notes": ["No lower state came from starting with parallel or opposed spins.", "Its electrons could fill whole bands, but these overlap the next by at least 1.91 eV."]}, "run_times": {"relaxation_and_ground_state": ["The learned potential PET-OMat, first guess at the structure, which DFT may not use (20 atoms): 8 s on 4 vCPUs (AMD EPYC).", "r²SCAN single point, 5 runs (20 atoms): from 27 s (108 k-points, light settings) to 54 s (32 k-points, spin-polarised) on 4 vCPUs (Intel Xeon), summing to 3.8 min.", "r²SCAN single point, 6 runs: from 20 s (20 atoms, 108 k-points, spin-polarised, light settings) to 58 s (40 atoms, 54 k-points, spin-polarised, light settings) on 16 vCPUs (Intel Xeon), summing to 3.5 min.", "r²SCAN relaxation (20 atoms, 126 k-points, 6 steps): 21 s on 16 vCPUs (Intel Xeon).", "r²SCAN single point with band energies (20 atoms, 160 k-points, bands at 103 k-points): 26 s on 16 vCPUs (Intel Xeon).", "r²SCAN single point with density of states (20 atoms, 64 k-points, 512-point k-mesh for the density of states): 30 s on 16 vCPUs (Intel Xeon).", "r²SCAN+SOC single point with density of states (20 atoms, 64 k-points, 512-point k-mesh for the density of states): 83 s on 16 vCPUs (Intel Xeon).", "Together these used 1.9 vCPU-hours."]}}